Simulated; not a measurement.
{"formula": "CdZnSe2", "space_group": "Pmn2_1", "property": "quasiparticle band gap", "method": {"name": "G₀W₀ from r²SCAN, without phonons or spin–orbit coupling, but for the values that name the coupling", "program": "dft", "known_error": "In our tests on 44 semiconductors without heavy atoms, none an oxide, G₀W₀ from r²SCAN missed the measured band gap by 0.15 eV on average, and was more often too wide."}, "notes": ["For the gap with spin–orbit coupling, each band edge is moved as the coupling moves it in r²SCAN.", "The DFT code gives the quasiparticle levels, and our own scripts extrapolate them in plane waves and k-points and interpolate them onto a denser mesh of k-points."], "values": {"band_gap_eV": 2.09, "gap_type": "direct", "valence_top_at": "Γ", "conduction_bottom_at": "Γ", "least_direct_gap_eV": 2.09, "numerical_error_eV": 0.06, "quasiparticle_weight_at_valence_top": 0.78, "quasiparticle_weight_at_conduction_bottom": 0.81, "gap_between_the_same_states_in_r²SCAN_eV": 1.37, "gap_between_the_same_states_with_bare_exchange_eV": 7.3, "band_gap_with_spin_orbit_eV": 2.01, "least_direct_gap_with_spin_orbit_eV": 2.01}, "measured": ["Measured on ZnCdSe2 (alloy, F-43m): band gap 2.1 eV (experimental value quoted from Adachi's 2009 compilation)."], "structure": {"cell": {"a": 4.119, "b": 7.26, "c": 6.751}, "sites": [["Cd", "2a", 0, 0.0935, 0], ["Zn", "2a", 0, 0.4228, 0.4973], ["Se", "2a", 0, 0.1042, 0.6106], ["Se", "2a", 0, 0.4351, 0.1325]], "relaxed_in": "r²SCAN+rVV10", "starting_structure": "a calculated one from the Alexandria database"}, "ground_state": {"method": "r²SCAN+rVV10", "program": "dft", "energy_above_hull_meV_per_atom": 17, "band_gap_eV": 1.32, "magnetic_order": "none"}, "notes_on_the_results": {"notes": ["G₀W₀ starts from r²SCAN without rVV10, whose gap on this structure is 1.37 eV.", "On 96 k-points, with the screening and the empty bands cut off at 100 eV, G₀W₀'s gap is an unconverged 2.01 eV. Extrapolating the mesh, from 40 and 96 points, changes that by +0.02 eV. Extrapolating the basis, by runs with harder PAW files and cutoffs of up to 260 eV on a coarser mesh, and by a remainder that is fitted to higher cutoffs in small cells, changes it by +0.05 eV. The numerical error is about ±0.06 eV, mostly from the basis.", "The remaining notes are on the crystal's structure and ground state.", "Another structure of this formula, one built by analogy in space group I-42d, lies 13 meV per atom below the crystal."]}, "run_times": {"this_property": ["G₀W₀@r²SCAN quasiparticle energies with their ground state (8 atoms, 40 k-points, 522 bands, 100 eV screening cutoff): 32 s on 16 vCPUs (Intel Xeon).", "G₀W₀@r²SCAN quasiparticle energies with their ground state (8 atoms, 96 k-points, 522 bands, 100 eV screening cutoff): 53 s on 60 vCPUs (Intel Xeon).", "G₀W₀@r²SCAN quasiparticle energies with their ground state, 4 runs (8 atoms, 2 k-points): from 12 s (522 bands, 100 eV screening cutoff) to 60 s (1,994 bands, 260 eV screening cutoff) on 4 vCPUs (Intel Xeon), summing to 2.0 min.", "r²SCAN+rVV10 single point with band energies (8 atoms, 54 k-points, bands at 27 k-points): 22 s on 4 vCPUs (Intel Xeon).", "r²SCAN single point, 2 runs (8 atoms): 6 s (54 k-points) and 13 s (180 k-points) on 4 vCPUs (AMD EPYC).", "r²SCAN single point with band energies, 2 runs (8 atoms, 54 k-points): 7 s (bands at 4 k-points) and 13 s (bands at 78 k-points) on 4 vCPUs (AMD EPYC).", "r²SCAN+SOC single point with band energies (8 atoms, 54 k-points, with a search for the band edges over many further k-points): 17 s on 16 vCPUs (Intel Xeon).", "Together these used 78 vCPU-minutes."]}}